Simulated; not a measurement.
{"formula": "Fe2CrO4", "space_group": "P4_1", "property": "electric field gradients and quadrupole couplings", "method": {"name": "r²SCAN+U (U = 2.5 eV on Fe and 1 eV on Cr)", "program": "dft", "known_error": "In our tests on 74 crystals, none a known magnet or with a U, 83 quadrupole couplings lay typically 10% from the measured ones, but small ones can be far off, and in four salts with nearly degenerate d orbitals Fe's Mössbauer splittings were mostly 1.6 to 3 times too large."}, "notes": ["The gradients are for atoms at rest. Vzz is the tensor's principal value of largest size. A coupling is the size of eQVzz/h, for the isotope's tabulated quadrupole moment Q (Stone, IAEA, INDC(NDS)-0833, 2021). A site's number counts its element's sites in the structure's order.", "The gradients are those of the magnetic state, whose order, uneven filling of the orbitals or slight distortion can give a site a gradient or an asymmetry that the structure's symmetry forbids. Where it makes a site's atoms differ, the largest is given. An NQR line leaves out the hyperfine field of that order, which would split it.", "The remaining notes are on the crystal's structure and ground state.", "In our tests on oxides, the gap in r²SCAN with a U missed measured ones by 0.5 eV on average, and was about as often too wide as too narrow.", "r²SCAN+U can choose the wrong magnetic order, or give one to a crystal that really has none.", "With a U, an order of the d orbitals can distort a crystal far more than it really does."], "caution": "Some of these results are doubtful; see the notes after them.", "structure": {"cell": {"a": 5.94, "c": 8.389}, "sites": [["Fe", "4a", 0.0019, 0.242, 0], ["Fe", "4a", 0.2544, 0.2585, 0.3772], ["Cr", "4a", 0.247, 0.4999, 0.7529], ["O", "4a", 0.0079, 0.2697, 0.7482], ["O", "4a", 0.0179, 0.7423, 0.7586], ["O", "4a", 0.2563, 0.5196, 0.5143], ["O", "4a", 0.2673, 0.4894, 0.9889]], "relaxed_in": "r²SCAN+U (U = 2.5 eV on Fe and 1 eV on Cr)", "starting_structure": "a calculated one from the Open Quantum Materials Database"}, "values": {"sites": {"Fe1": {"Vzz_1e21_V_per_m2": 17.0, "asymmetry": 0.04}, "Fe2": {"Vzz_1e21_V_per_m2": -2.46, "asymmetry": 0.86}, "Cr": {"Vzz_1e21_V_per_m2": 0.72, "asymmetry": 0.8, "isotope": "53Cr", "quadrupole_coupling_size_MHz": 2.61, "highest_NQR_line_MHz": 1.44}, "O1": {"Vzz_1e21_V_per_m2": 3.03, "asymmetry": 0.45, "Vzz_axis": "towards a neighbouring Fe", "isotope": "17O", "quadrupole_coupling_size_MHz": 1.88, "highest_NQR_line_MHz": 0.543}, "O2": {"Vzz_1e21_V_per_m2": 3.21, "asymmetry": 0.54, "Vzz_axis": "towards a neighbouring Fe", "isotope": "17O", "quadrupole_coupling_size_MHz": 1.99, "highest_NQR_line_MHz": 0.567}, "O3": {"Vzz_1e21_V_per_m2": 2.68, "asymmetry": 0.73, "Vzz_axis": "towards a neighbouring Fe", "isotope": "17O", "quadrupole_coupling_size_MHz": 1.66, "highest_NQR_line_MHz": 0.458}, "O4": {"Vzz_1e21_V_per_m2": 2.76, "asymmetry": 0.9, "Vzz_axis": "towards a neighbouring Fe", "isotope": "17O", "quadrupole_coupling_size_MHz": 1.71, "highest_NQR_line_MHz": 0.46}}}, "ground_state": {"method": "r²SCAN+U", "program": "dft", "energy_above_hull_meV_per_atom": 4, "magnetic_order": "ferrimagnetic"}, "notes_on_the_results": {"notes": ["By Löwdin's projections, O1's p orbital along the axis of Vzz holds 1.68 electrons, and the two across it 1.75 each on average; O2's p orbital along the axis of Vzz holds 1.68 electrons, and the two across it 1.76 each on average; O4's p orbital along the axis of Vzz holds 1.68 electrons, and the two across it 1.73 each on average. These counts move charge from anions to cations, so they compare only between sites with like neighbours, and to about 0.03 electron. In our tests an imbalance of under 0.2 electron followed the gradient poorly.", "Where the asymmetry is near 1, Vzz's sign and axis say little.", "The remaining notes are on the crystal's structure and ground state.", "The crystal's structure is within 0.1 Å of space group P4_122.", "The crystal's relaxation began in space group P4_122 with 28 atoms in the primitive cell, and didn't keep that symmetry.", "The electrons with a U may settle in several states, and this is the lowest that a search found in this cell."]}, "run_times": {"this_property": ["r²SCAN+U single point with electric field gradients (28 atoms, 150 k-points, spin-polarised): 82 s on 16 vCPUs (AMD EPYC).", "r²SCAN+U single point (28 atoms, 150 k-points, spin-polarised): 96 s on 16 vCPUs (AMD EPYC).", "Together these used 47 vCPU-minutes."]}}